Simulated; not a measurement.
{"formula": "EuPtH6", "space_group": "R-3m", "property": "relaxed structure and formation energy", "method": {"name": "r²SCAN", "program": "dft", "known_error": "On compounds other than oxides and halides in our tests, it missed measured formation enthalpies by 0.06 eV per atom and volumes by 1.6% on average. Its competing phases and elements may have used any of our builds. Put on one zero, their energies agreed within 0.13 meV per atom in nine of ten, but about one magnetic run in fifty ended in another state."}, "notes": ["A learned potential took the relaxation's first steps, and DFT finished it. No distortion of lower symmetry was looked for, except any that an order of spins or orbitals brings, so the crystal may be unstable against one.", "The hull is built from a list of measured and predicted phases of these elements, in the same method. Most of those were relaxed by a learned potential and then loosely by DFT, which in a few left the potential's cell as it was.", "In our tests the cohesive energies of 22 transition metals missed by 0.4 eV per atom on average, and a compound carries its elements' errors in proportion.", "The formation energy leaves out zero-point energy, which matters with so much hydrogen.", "The formation energy is relative to distorted bcc Eu (antiferromagnetic in r²SCAN), fcc Pt and H₂ molecules.", "Our list of phases has no other structure of this formula, so none was compared.", "r²SCAN can make the volume of a compound of divalent Eu 5% too small.", "r²SCAN can choose the wrong magnetic order in a metal."], "caution": "Some of these results are doubtful; see the notes after them.", "values": {"formation_energy_eV_per_atom": -0.495, "energy_above_hull_meV_per_atom": 0, "cohesive_energy_eV_per_atom": 3.23, "band_gap_eV": 0.0, "states_at_fermi_level_per_eV_per_atom": 0.04, "unenhanced_sommerfeld_coefficient_mJ_per_K2_per_mol_of_atoms": 0.09, "density_g_per_cm3": 7.36, "volume_Å3_per_atom": 9.96, "magnetic_order": "ferromagnetic", "kind_of_order_is_decided_in_this_method": false, "net_moment_μB_per_formula_unit": 7.0, "formation_energy_with_spin_orbit_eV_per_atom": -0.498, "band_gap_with_spin_orbit_eV": 0.0, "states_at_fermi_level_with_spin_orbit_per_eV_per_atom": null, "dimensions_of_bonding": 3, "is_polar": false, "nearest_neighbours_Å": {"Pt–H": 1.63, "Eu–H": 2.63}, "neighbours": {"Eu": "12 H at 2.63 Å and 6 Pt at 3.42 Å", "Pt": "6 H at 1.63 Å and 6 Eu at 3.42 Å [PtH₆ octahedron]", "H": "1 Pt at 1.63 Å and 2 Eu at 2.63 Å"}, "lowest_mixture_of_other_formulas": [{"formula": "EuPtH5", "space_group": "Immm", "share_of_atoms": 0.875, "formation_energy_eV_per_atom": -0.526, "structure_is_by_analogy": true}, {"formula": "H2", "share_of_atoms": 0.125}], "energy_above_that_mixture_meV_per_atom": -35}, "structure": {"cell": {"a": 4.742, "c": 12.27}, "sites": [["Eu", "3a", 0, 0, 0], ["Pt", "3b", 0, 0, 0.5], ["H", "18h", 0.165, 0.835, 0.4255]], "relaxed_in": "r²SCAN", "before_relaxation": {"source": "a guess, made by putting other elements into another crystal's structure, and relaxing or resizing it with learned potentials", "space_group": "R-3m", "cell": {"a": 4.765, "c": 12.226}, "sites": [["Eu", "3a", 0, 0, 0], ["Pt", "3b", 0, 0, 0.5], ["H", "18h", 0.1646, 0.8354, 0.425]]}}, "notes_on_the_results": {"notes": ["The values with spin–orbit coupling rest on a further run, with no atom moved and the spins started along c. All the others leave it out. The states vary steeply with energy near the Fermi level, so their average can be far from the density at that level itself.", "The states at the Fermi level are averaged over about 0.1 eV. Its bands overlap so little that this average may be what gives it most of them, so they and the Sommerfeld coefficient are only rough.", "Through its 12 H, Eu shares edges with 6 Eu and 6 Pt. Through its 6 H, Pt shares edges with 6 Eu.", "The relaxed crystal is itself among the listed phases, one built by analogy with a form of SrPtH₆.", "The magnetic order is undecided, since the lowest states are too close to rank with confidence.", "It has no gap, as the valence and conduction bands overlap, by at least 0.06 eV. r²SCAN puts europium's filled 4f states too high, which often closes a gap, and then makes its magnetic order unreliable. In that functional the crystal's electrons nearly fill whole bands, so the real one may well be a semiconductor.", "With spin–orbit coupling it has no gap, as the valence and conduction bands, of both spins together, overlap by at least 0.07 eV. Without it there is none, as they overlap by at least 0.06 eV. The two overlaps come from different k-points, so a change in them needn't all be the coupling's."]}, "run_times": {"relaxation_and_ground_state": ["The learned potential PET-OMat, first guess at the structure, which DFT may not use (8 atoms): 9 s on 4 vCPUs (Intel Xeon).", "r²SCAN single point, 4 runs (spin-polarised): from 10 s (8 atoms, 5×5×5 k-mesh) to 22 s (16 atoms, 256 k-points, light settings) on 4 vCPUs (Intel Xeon), summing to 62 s.", "r²SCAN single point, 5 runs (spin-polarised): from 4 s (16 atoms, 216 k-points, light settings) to 51 s (16 atoms, 648 k-points) on 16 vCPUs, summing to 81 s.", "r²SCAN relaxation (8 atoms, 8×8×8 k-mesh, spin-polarised, 6 steps): 10 s on 16 vCPUs (Intel Xeon).", "r²SCAN single point with band energies, 4 runs (8 atoms, 1,296 k-points, spin-polarised): from 13 s (bands at 8 k-points) to 30 s (bands at 1,024 k-points) on 16 vCPUs (Intel Xeon), summing to 76 s.", "r²SCAN single point with density of states (8 atoms, 6×6×6 k-mesh, 12×12×12 k-mesh for the density of states, spin-polarised): 4 s on 16 vCPUs (AMD EPYC).", "r²SCAN+SOC single point with density of states (8 atoms, 6×6×6 k-mesh, 12×12×12 k-mesh for the density of states): 15 s on 16 vCPUs (Intel Xeon).", "r²SCAN+SOC single point with band energies (8 atoms, 6×6×6 k-mesh, bands at 15 k-points): 25 s on 4 vCPUs (Intel Xeon).", "Together these used 56 vCPU-minutes."]}}